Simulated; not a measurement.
{"formula": "TiO2", "space_group": "I4_1/amd", "property": "point defect", "of": {"defect": "interstitial P"}, "method": {"name": "DD-RSH-CAM supercell at one k-point, with the atoms relaxed from where r²SCAN left them after a search in PBEsol, and corrected for its size, with r²SCAN's changes of energy in a larger supercell of 144 atoms", "program": "VASP 6.6.1, with our DFT code for the band gap and the permittivities, and pydefect 0.10.1 for the correction", "known_error": "This sort of defect wasn't checked systematically, but donors' levels deeper than 0.1 eV were 0.4 eV from measured ones on average, and anion vacancies' 0.2 eV; those tests had no larger supercell and no relaxation in the hybrid. This method failed a later check on impurities of many sorts, though it would have passed without the cases in Ge. It missed 6 of 24 measured levels, and we allowed at most a fifth. With each missed one put at a band edge, it was off by 19% of the gap on average, and a guess of mid-gap by 28%. That leaves out 82 more, which it hadn't settled or hadn't been run for. Of the 17 in hosts other than Ge it missed 3, and was off by 14%, against that guess's 25%."}, "notes": ["Charges from +5 to −3 were calculated, in a supercell of 72 atoms whose images lie 9.6 Å apart. There, at one mean-value k-point, away from Γ, VASP relaxed 34 defect structures with PBEsol, and then, with r²SCAN, the best at each charge that the defect held. A relaxation stops, often at its first step in the second functional, once it is predicted to gain under 4 meV more in the first or 8 meV in the second, and that gain is counted. One that runs out of steps may have up to 50 meV left. The size correction (after Kumagai and Oba) uses a static permittivity of 27 to 57 by axis.", "Each charge's spin was chosen at a k-point that splits degenerate levels, and in PBEsol unless another came close there, so a higher one may be the true one. Only its likeliest places were calculated, so a lower one may have been missed. Only the nearest neighbours are listed, so longer bonds may be left out.", "The remaining notes are on the crystal's structure and ground state.", "The gap in r²SCAN is typically 20 to 30% too narrow, by our tests."], "caution": "Some of these results are doubtful; see the notes after them.", "values": {"host_band_gap_eV": 4.64, "stable_charges": null, "transition_levels": [{"charges": "+5/+4", "above_valence_band_eV": 3.78, "below_conduction_band_eV": 0.87}, {"charges": "+4/+3", "above_valence_band_eV": null, "below_conduction_band_eV": null}, {"charges": "+3/+2", "above_valence_band_eV": null, "below_conduction_band_eV": null}, {"charges": "+2/+1", "above_valence_band_eV": null, "below_conduction_band_eV": null}, {"charges": "+1/0", "above_valence_band_eV": null, "below_conduction_band_eV": null}], "capture_of_a_carrier": {"charge_before": 4, "captures": "hole", "zero_phonon_line_eV": 3.78, "relaxation_energy_eV": 1.18, "mean_phonon_energy_meV": 89, "huang_rhys_factor": 13.3, "classical_barrier_to_nonradiative_capture_eV": 1.43, "emission_peak_if_radiative_eV": 2.6, "emission_width_at_300_K_eV": 0.79}}, "structure": {"origin_choice": 2, "cell": {"a": 3.778, "c": 9.583}, "sites": [["Ti", "4a", 0, 0.75, 0.125], ["O", "8e", 0, 0.25, 0.0823]], "relaxed_in": "r²SCAN", "starting_structure": "a measured one from the Crystallography Open Database"}, "ground_state": {"method": "r²SCAN", "program": "our DFT code", "energy_above_hull_meV_per_atom": 0, "magnetic_order": "none"}, "notes_on_the_results": {"notes": ["VASP then relaxed the perfect cell and seven of the defect's structures in DD-RSH-CAM, on the same lattice. The perfect cell's atoms moved by up to 0.02 Å, which gained 0.13 eV, and the defect's structures were given the same moves beforehand. The valence-band top is the perfect cell's highest level, moved by r²SCAN's step from its k-point to the true top. The gap of 4.64 eV is DD-RSH-CAM's by our DFT code on r²SCAN's structure, plus the 0.07 eV by which relaxing widened it at the cell's k-point. DD-RSH-CAM's share of exact exchange falls from 100% at short range to 17% at long range, which is the inverse of the crystal's electronic permittivity, and is half way between at 0.3 Å. Where a band edge is made of d levels whose shell isn't full, DD-RSH-CAM's gap can be far too wide: by 1 to 3 eV in the monoxides from MnO to NiO (Liu et al., 2020, J. Phys.: Condens. Matter 32, 015502). In our tests it is 0.7 eV too wide in TiO₂, whose shell is empty, and in LiCoO₂, whose cobalt has no moment, it is 6.5 eV where HSE06 gives 4.2.", "With r²SCAN, VASP also relaxed the states that are stable or nearly so in a larger supercell, of 144 atoms whose images lie 12.2 Å apart, and corrected them likewise. That changed their energies by +0.20 eV at +5 and +0.14 eV at +4. DD-RSH-CAM wasn't run in that cell, and its energies at those charges are given the same changes.", "As the Fermi level rises through the gap, the defect's charge seems to go from +5 to +4, then +3, then +2, then +1, then 0. (+5/+4) lies 3.78 eV above the valence-band top and 0.87 eV below the conduction-band bottom. (+4/+3) isn't settled: at a charge of +3, a further electron may well be held like the one before it, but this method can't show by how much. (+3/+2) isn't settled: at a charge of +3, a further electron may well be held like the one before it, but this method can't show by how much. (+2/+1) isn't settled: at a charge of +2, a further electron may well be held like the one before it, but this method can't show by how much. (+1/0) isn't settled: at a charge of +1, a further electron may well be held like the one before it, but this method can't show by how much. It isn't known whether the defect can turn negative.", "Counting from the valence-band top, the study from r²SCAN's energies, in HSE06's gap of 3.6 eV, has (+5/+4) shallow, about 0.11 eV from the conduction-band bottom by a hydrogen-like model; (+4/+3) not settled; (+3/+2) not settled; (+2/+1) not settled; (+1/0) not settled. Not all of that study's levels are settled.", "At a charge of +4, with one unpaired electron and 92% of the atoms' spin on one Ti, it has 5 O at 1.55 to 1.69 Å, and one O atom has moved 0.9 Å towards it. At a charge of +5, it has 5 O at 1.56 to 1.69 Å, and one O atom has moved 0.8 Å towards it.", "The defect's own relaxation in DD-RSH-CAM gained 0.12 eV at +5, 0.32 eV at +4, 0.14 eV at +3, 0.28 eV at +1 and 0.53 eV at −1.", "At a charge of +4 the defect can capture a hole from the valence-band top, which frees 3.78 eV. The atoms then move, by 1.4 amu^½ Å in mass-weighted distance, and give 1.18 eV to phonons, so the emission peaks at 2.60 eV. Of that relaxation, 0.39 eV is the correction for the cell's size, mostly for the ions' polarisation beyond it. The motion and its forces are only those within the cell. By the forces that set off that motion, the phonons' mean energy is 89 meV, and so the Huang–Rhys factor is 13. That makes the band 0.76 eV wide at half its height in the cold, and 0.79 eV at 300 K. The two states' parabolas cross 1.4 eV up, which is the classical barrier to capture without light. Any error in DD-RSH-CAM's gap passes into these energies. Stiff modes rule the phonons' mean energy, so the Huang–Rhys factor is a lower bound. This hybrid's light wasn't checked against measurement.", "At a charge of +5 the correction for the cell's size is 1.8 eV. It takes the charge as a point, and hasn't been tested here at so high a charge, so what rests on that state is less sure than usual.", "These further numbers aren't settled. By DD-RSH-CAM's own states, at +5, +4, +3, +1 and −1, (+4/+3) lies 0.96 eV inside the conduction band.", "This defect has no settled list of stable charges in HSE06 or DD-RSH-CAM, so the functionals aren't compared on those, or on whether it has donor or acceptor levels. The one level that can be compared is (+5/+4): r²SCAN, HSE06 and DD-RSH-CAM put it 97%, 97% and 81% of the way up their gaps, and differ by 16% of the gap. In r²SCAN and HSE06 it is taken as shallow, with a hydrogen-like model's depth. Levels that aren't settled in r²SCAN, HSE06 or DD-RSH-CAM are left out of this comparison, and the functionals may differ more on those. These results aren't independent: each hybrid starts from r²SCAN's structures and spins and tries no other charge, and r²SCAN takes HSE06's band edges.", "Across a series of dopants between the atoms in this crystal, r²SCAN, HSE06 and DD-RSH-CAM mostly agree on the trend of the levels that all three give as values. Among 14 dopants, 55 pairs of those levels have the same charges and lie at least 5% of the gap apart in some functional, and all three put 48 of these pairs in the same order. That leaves out any level that one of them doesn't settle, on which they may agree less. On whether a dopant can turn positive, negative, both or neither anywhere in the gap, they agree for 9 of the 9 whose stable charges all three give."]}, "run_times": {"this_property": ["Our DFT code, r²SCAN DFPT permittivity and Born charges with their ground state (6 atoms, 200 k-points, further k-points of its own for the field's response): 10 s on 4 vCPUs (AMD EPYC).", "Our DFT code, RPA@r²SCAN dielectric matrix at one q-point with its ground state (6 atoms, 9 k-points, 614 empty bands, 150 eV screening cutoff): 5 s on 4 vCPUs (AMD EPYC).", "Our DFT code, DD-RSH-CAM single point (6 atoms, 147 k-points): 11 s on 16 vCPUs (AMD EPYC).", "Our DFT code, DD-RSH-CAM's screened stand-in single point with band energies (6 atoms, 147 k-points, bands at 5 k-points): 33 s on 16 vCPUs (AMD EPYC).", "Our DFT code, r²SCAN single point (6 atoms, 147 k-points): 3 s on 4 vCPUs (AMD EPYC).", "Our DFT code, HSE06 single point with band energies (6 atoms, 147 k-points, bands at 5 k-points): 23 s on 16 vCPUs (AMD EPYC).", "Our DFT code, r²SCAN single point with band energies (6 atoms, 243 k-points, bands at 4 k-points): 7 s on 4 vCPUs (AMD EPYC).", "Our DFT code, r²SCAN DFPT Γ-point phonons, permittivity and Born charges with their ground state (6 atoms, 200 k-points, further k-points of its own for the field's response): 23 s on 4 vCPUs (Intel Xeon).", "pydefect, finite-size charge corrections, 53 runs: 2 to 3 s each on 4 vCPUs, summing to 2.0 min.", "Its runs, timed or not, include those on the perfect crystal, and the semilocal search for the defect's structures."]}}